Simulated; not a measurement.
{"material": "amorphous Ge₄₀Ga₂₅Se₃₅", "nominal_atomic_percent": {"Ga": 25.0, "Ge": 40.0, "Se": 35.0}, "how_its_cells_were_made": "A learned potential (a NEP) cooled 6 melts of about 100 atoms (starting temperature 1200 K) at 0.7 K/ps, under 0.3 GPa, and another, PET-MAD, annealed them. VASP, in r²SCAN+rVV10 without spin, then relaxed each glass's atoms and volume at 0 K. The melts were cooled under a load, which was chosen to bring six trial glasses near their measured densities. So fast a quench leaves more disorder than a real glass has, and the composition may really crystallise or unmix.", "cells": 6, "density": {"method": "The volume that VASP's r²SCAN+rVV10 gave after the learned potential's quench.", "known_error": "It was about 4% under the measured density in 32 chalcogenide glasses and films.", "g_per_cm3": 5.03}, "thermal_conductivity": {"method": "Calculated by the harmonic theory of Allen and Feldman, in r²SCAN+rVV10 without spin, by our plane-wave PAW DFT code. That relaxed each cell's atoms again at its volume, to 0.003 eV/Å, and found its force constants by perturbation theory, at 420 eV and Γ. They were interpolated to 4×4×4 wavevectors, with the long-ranged forces of the Born charges. A mode's diffusivity sums its couplings to the others by the heat flux, and we gave that sum's delta function a Gaussian's standard deviation of 0.5 to 0.55 meV, which is four spacings of the lower half of the modes. The modes have Bose–Einstein statistics, and the structure is frozen at every temperature. Anharmonicity, the long free paths of sound waves, any electrons' heat and a film's interfaces are left out.", "known_error": "It usually reads low, and it failed its check on changes. For about 35 chalcogenide glasses and films at room temperature, it gave a median of about 0.75 of the measured value, and 0.6 to 1.15 for eight in ten. Most bulk selenides read about 0.7, as did Ge₂Sb₂Te₅, the best-measured film, while one laboratory's films and two Te-rich glasses mostly read high. It followed the changes among bulk Ge–Ga–Se glasses, but among like tellurides it did worse than assuming none. Other temperatures are unchecked, and many such glasses soften or crystallise below 600 K.", "numerical_tests": "In tests on about ten chalcogenide cells, another k-point moved the value at 300 K by up to 4%, and the recommended 500 eV by about 1% at most. Leaving out the Born charges' forces lowered it by 2 to 6%. VASP's force constants, with our own sum, gave 7% more in one cell. Twice the atoms moved GeSe₂'s by −1 ± 3%.", "cautions": ["Some of these results are doubtful; see the notes after them."], "at_300_k_w_per_m_k": 0.294, "its_standard_error_over_the_cells": 0.004, "by_cell_at_300_k_w_per_m_k": {"1": 0.299, "2": 0.28, "3": 0.293, "4": 0.309, "5": 0.29, "6": 0.291}, "thermal_diffusivity_at_300_k_mm2_per_s": 0.184, "by_temperature_w_per_m_k": {"100 K": 0.246, "150 K": 0.273, "200 K": 0.284, "250 K": 0.29, "300 K": 0.294, "400 K": 0.297, "500 K": 0.299, "600 K": 0.3}, "notes_on_the_results": {"cautions": ["In cell 4, halving or doubling the Gaussian changes the value at 100 K by 12%."]}}, "minimum_thermal_conductivity": {"method": "Cahill and Pohl's formula, for comparison, with the speeds of sound from Voigt's averages of VASP's r²SCAN+rVV10 elastic constants. For those a learned potential proposed how the ions follow a strain.", "known_error": "It reads high. For about 35 chalcogenides, the value at 300 K was a median 1.3 times the measured one, and 1.1 to 2.1 for eight in ten. Such cells' Young's moduli average about 14% under the measured ones, so the speeds are probably a little low.", "longitudinal_and_transverse_speeds_km_per_s": [3.8, 2.19], "at_300_k_w_per_m_k": 0.52, "at_high_temperature_w_per_m_k": 0.54}, "thermodynamics": {"method": "Our harmonic sums over the same r²SCAN+rVV10 modes of our DFT code, at constant volume.", "known_error": "They weren't checked against measurements. They leave out anharmonicity, expansion, the glass transition and the configurational entropy.", "heat_capacity_j_per_g_k": {"100 K": 0.22, "150 K": 0.272, "200 K": 0.296, "250 K": 0.31, "300 K": 0.317, "400 K": 0.325, "500 K": 0.329, "600 K": 0.332}, "vibrational_entropy_at_300_k_j_per_k_and_mole_of_atoms": 36.6, "zero_point_energy_mev_per_atom": 29.4}, "vibrations": {"method": "Our sums over the same harmonic r²SCAN+rVV10 modes and Allen–Feldman diffusivities of our DFT code, with the cells pooled. A participation ratio is 1 where all atoms share a mode's energy equally.", "known_error": "They weren't checked against measurements. In four cells of various glasses, VASP's wavenumbers agreed within about 5 cm⁻¹ (root mean square). So small a cell describes the lowest band poorly, and overstates a localised mode's participation ratio.", "columns": ["per cent of the modes", "their mean diffusivity in mm²/s", "per cent of the conductivity at 300 K", "their mean participation ratio at Γ", "per cent of the infrared intensity at Γ, by the Born charges of every cell"], "by_wavenumber_per_cm": {"0 to 20": [0.2, 2.268, 2.8, null, 0.0], "20 to 40": [2.9, 0.696, 11.6, 0.31, 0.5], "40 to 60": [8.0, 0.351, 16.0, 0.49, 1.5], "60 to 80": [11.7, 0.296, 19.8, 0.55, 2.7], "80 to 100": [11.9, 0.228, 15.4, 0.55, 3.3], "100 to 120": [6.9, 0.16, 6.2, 0.42, 3.5], "120 to 140": [3.8, 0.176, 3.8, 0.38, 3.8], "140 to 160": [5.0, 0.161, 4.4, 0.37, 5.2], "160 to 180": [5.9, 0.14, 4.5, 0.36, 8.8], "180 to 200": [7.0, 0.115, 4.3, 0.36, 12.1], "200 to 220": [7.7, 0.086, 3.5, 0.33, 16.1], "220 to 240": [7.9, 0.074, 3.0, 0.33, 13.2], "240 to 260": [7.9, 0.061, 2.5, 0.29, 12.8], "260 to 280": [7.5, 0.042, 1.6, 0.21, 9.5], "280 to 300": [4.4, 0.02, 0.4, 0.11, 5.5], "300 to 320": [1.2, 0.004, 0.0, 0.04, 1.5], "320 to 340": [0.2, 0.0, 0.0, 0.03, 0.2]}}, "dielectric_response": {"method": "Perturbation theory in r²SCAN+rVV10 by our DFT code, on one shifted k-point, with the ions' part from the harmonic modes at Γ. One soft mode can dominate that part in a cell, so these are medians over every cell.", "known_error": "These weren't checked against measurements, and defect levels in a quenched cell's gap can inflate them. In 99 chalcogenide cells the electronic constant was a median 6% above that of a method in VASP, and the static one 9%. In every cell, the program warned that the k-points may be too few for this response.", "electronic_dielectric_constant": 13.9, "static_dielectric_constant": 19.9, "mean_born_charges_e": {"Ga": 2.32, "Ge": 0.49, "Se": -2.23}}, "run_times": ["r²SCAN+rVV10 relaxation, perturbation theory with a field and Allen–Feldman sums in our DFT code, 6 runs (97 to 103 atoms): 1,106 to 3,236 s each on 16 vCPUs (AMD EPYC)."]}